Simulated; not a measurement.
{"formula": "ZnGaAsS", "space_group": "R3m", "property": "point defect", "of": {"defect": "S on As's site"}, "method": {"name": "r²SCAN supercell at one k-point, searched from several starting structures in PBEsol, corrected for its size, and set against HSE06's band edges", "program": "VASP 6.6.1, with our DFT code for the band edges and the permittivity, and pydefect 0.10.1 for the correction"}, "notes": ["Charges from +1 to −1 were calculated, in a supercell of 48 atoms whose images lie 10.4 Å apart. There, at one mean-value k-point, away from Γ, VASP relaxed twelve defect structures with PBEsol, and then, with r²SCAN, the best at each charge that the defect held. A relaxation stops, often at its first step in the second functional, once it is predicted to gain under 4 meV more in the first or 8 meV in the second, and that gain is counted. One that runs out of steps may have up to 50 meV left. The size correction (after Kumagai and Oba) uses a static permittivity of 10.7 to 11.1 by axis.", "Only the nearest neighbours are listed, so longer bonds may be left out.", "The remaining notes are on the crystal's structure and ground state.", "The gap in r²SCAN is typically 20 to 30% too narrow, by our tests."], "caution": "Some of these results are doubtful; see the notes after them.", "structure": {"cell": {"a": 3.922, "c": 19.163}, "sites": [["Zn", "3a", 0, 0, 0], ["Ga", "3a", 0, 0, 0.4974], ["As", "3a", 0, 0, 0.8732], ["S", "3a", 0, 0, 0.3748]], "relaxed_in": "r²SCAN", "starting_structure": "a calculated one, made by putting other elements into a structure from the Materials Project or the Crystallography Open Database and relaxing it with the learned potential PET-OMat"}, "values": {"host_band_gap_eV": 1.92, "stable_charges": [1, 0], "transition_levels": [{"charges": "+1/0", "above_valence_band_eV": 1.9, "below_conduction_band_eV": 0.02, "kind": "shallow donor"}], "formation_energy_with_fermi_level_at_valence_band_top_eV": {"+1": -0.48, "0": 1.42, "-1": 3.53}, "formation_energy_with_fermi_level_in_mid_gap_eV": 0.48, "growth_for_these_energies": {"favours_the_defect": "most", "chemical_potentials_from_elements_at_0_K_eV": {"S": -1.17, "As": -0.52}, "in_equilibrium_with": ["the phases into which the crystal would decompose, in its place", "solid GaAs from the Materials Project", "solid GaS from the Materials Project"]}, "opposite_growth": {"chemical_potentials_from_elements_at_0_K_eV": {"S": -1.75, "As": -0.23}, "in_equilibrium_with": ["the phases into which the crystal would decompose, in its place", "solid ZnS from the Materials Project", "solid Zn₃As₂ from the Materials Project", "solid ZnAs₂ from the Materials Project"], "adds_to_formation_energy_eV": 0.87}}, "ground_state": {"method": "r²SCAN", "program": "our DFT code", "energy_above_hull_meV_per_atom": 40, "magnetic_order": "none"}, "notes_on_the_results": {"notes": ["Aligned by the mean electrostatic potential, HSE06's valence-band top lies 0.21 eV below r²SCAN's, and its conduction-band bottom 0.23 eV above r²SCAN's, whose gap is 1.48 eV with the supercell's settings. Unless it is said below, a deep level stays put while those edges move, so its depth changes by that edge's shift.", "The level (+1/0) is shallow: no deeper state of its electron was found by a search that began in PBEsol, and a hydrogen-like model with a calculated band mass of 0.15 free-electron masses binds it by roughly 0.016 eV. No negative state was found to be stable in the gap (though the crossing (+1/−1) lies only 0.09 eV inside the conduction band).", "At a charge of +1, it has 3 Ga at 2.42 Å and 1 Zn at 2.47 Å, where As had 3 Ga at 2.41 Å and 1 Zn at 2.43 Å.", "At a charge of −1 it or the atoms near it can rearrange, but the best such structure that was found misses being stable by 0.19 eV where it comes nearest: it has 2 Ga at 2.34 Å and 1 Zn at 2.36 Å, where As had 3 Ga at 2.41 Å and 1 Zn at 2.43 Å (of which 1 Ga is now 3.72 Å away), and one Ga atom has moved 1.3 Å away from the defect's site.", "These energies put the crystal 40 meV per atom above its competing phases of other formulas, so it is taken as level with them, which narrows the chemical potentials' range or fixes them.", "With the Fermi level less than 0.48 eV above the valence-band top its energy is below zero, so it would form until it had pushed the Fermi level back."], "on_the_method": {"known_error": "This sort of defect wasn't checked systematically, but donors' levels deeper than 0.1 eV were 0.4 eV from measured ones on average, and anion vacancies' 0.6 eV; formation energies were 0.5 eV off for Schottky and Frenkel pairs, nearly all in halides, and a like calculation of neutral oxygen vacancies was 0.8 eV off."}}, "run_times": {"this_property": ["Our DFT code, r²SCAN single point (4 atoms, 108 k-points): 7 s on 4 vCPUs (Intel Xeon).", "Our DFT code, HSE06 single point with band energies (4 atoms, 196 k-points, bands at 1 k-point): 32 s on 16 vCPUs (AMD EPYC).", "Our DFT code, r²SCAN single point with band energies (4 atoms, 256 k-points, bands at 4 k-points): 6 s on 4 vCPUs (AMD EPYC).", "Our DFT code, r²SCAN DFPT Γ-point phonons, permittivity and Born charges with their ground state (4 atoms, 256 k-points, 864-point k-mesh for the density and further k-points of its own for the field's response): 91 s on 4 vCPUs (AMD EPYC).", "pydefect, finite-size charge corrections, 16 runs: 2 to 3 s each on 4 vCPUs (AMD EPYC), summing to 37 s.", "Its runs, timed or not, include those on the perfect crystal, and any on an element, but not those behind its hull of competing phases."]}}